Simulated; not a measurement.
{"formula": "V2MoSe4S2", "space_group": "P3m1", "property": "Bader charges", "method": {"name": "r²SCAN+rVV10, with Bader's analysis of the density", "program": "our DFT code", "known_error": "In our tests on over 100 crystals, our DFT code's and VASP's mean charges of an element differed by 0.01 e in the median, and by about 0.3 e at most, in perchlorates, where our DFT code's match a calculation with all the electrons."}, "notes": ["A Bader charge is not an oxidation state: in a salt it's usually smaller, and in an alloy it also counts how the atoms share the space.", "Our own script averages the atoms' charges, and gives any maximum of the density on a bond between two like atoms of a non-metal or metalloid to those atoms.", "The remaining notes are on the crystal's structure and ground state.", "r²SCAN+rVV10 can choose the wrong magnetic order, or give one to a crystal that really has none."], "caution": "The crystal's structure or ground state is in some doubt; see the notes after the results.", "structure": {"cell": {"a": 3.269, "c": 19.658}, "sites": [["V", "1a", 0, 0, 0], ["V", "1b", "1/3", "2/3", 0.33], ["Mo", "1a", 0, 0, 0.6508], ["Se", "1a", 0, 0, 0.2486], ["Se", "1a", 0, 0, 0.4112], ["Se", "1b", "1/3", "2/3", 0.0814], ["Se", "1b", "1/3", "2/3", 0.9187], ["S", "1b", "1/3", "2/3", 0.5731], ["S", "1b", "1/3", "2/3", 0.7284]], "relaxed_in": "r²SCAN+rVV10", "starting_structure": "a calculated one from the Alexandria database"}, "values": {"mean_charges_e": {"V": 1.34, "Mo": 1.35, "Se": -0.67, "S": -0.68}, "mean_basin_volumes_Å3": {"V": 9.7, "Mo": 12.9, "Se": 25.8, "S": 23.3}}, "ground_state": {"method": "r²SCAN+rVV10", "program": "our DFT code", "energy_above_hull_meV_per_atom": 35, "magnetic_order": "ferrimagnetic", "kind_of_order_is_decided_in_this_method": false}, "notes_on_the_results": {"notes": ["The remaining notes are on the crystal's structure and ground state.", "The magnetic order is undecided, since the lowest states are too close to rank with confidence. Its opposed V moments are equal, as in an antiferromagnet, and it counts as ferrimagnetic only because no symmetry relates their sites.", "The gap depends on the order: in r²SCAN+rVV10 and on the same k-points, another state, with a net moment of 2.0 μB per formula unit, has a gap that is 0.07 eV narrower.", "Calculated moments can open a gap as narrow as this crystal's in one that is really a metal, as r²SCAN's do in TaSe₂, though a real gap may also be wider."]}, "run_times": {"this_property": ["Our DFT code, r²SCAN+rVV10 single point with Bader charges (9 atoms, 288 k-points, spin-polarised): 28 s on 16 vCPUs (AMD EPYC)."]}}